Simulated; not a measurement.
{"formula": "Fe(SO4)2", "space_group": "R3", "property": "magnetic ground state among collinear orders", "method": {"name": "r²SCAN+U (U = 2.5 eV on Fe)", "program": "dft", "known_error": "On oxides and halides with a U in our tests, it told rightly whether a magnet has a net moment or is an antiferromagnet in 158 of 184, missed measured ordered moments by 0.3 μB on average, and gave an order to 10 of 11 that really have none. Its competing phases and elements may have used any of our builds. Put on one zero, their energies agreed within 0.13 meV per atom in nine of ten, but about one magnetic run in fifty ended in another state."}, "notes": ["The moments are spins alone, and a site's is that within a sphere whose radius is about 0.4 of its atom's shortest bond.", "A label such as Fe1 counts that element's sites, in the structure's order.", "In our tests on oxides, the gap in r²SCAN with a U missed measured ones by 0.5 eV on average, and was about as often too wide as too narrow."], "caution": "Some of these results are doubtful; see the notes after them.", "structure": {"cell": {"a": 8.443, "c": 21.759}, "sites": [["Fe", "3a", 0, 0, 0], ["Fe", "3a", 0, 0, 0.2148], ["Fe", "3a", 0, 0, 0.4979], ["S", "9b", 0.0019, 0.7108, 0.6066], ["S", "9b", 0.0079, 0.2884, 0.1042], ["O", "9b", 0.0212, 0.2016, 0.1616], ["O", "9b", 0.0001, 0.8046, 0.5497], ["O", "9b", 0.0213, 0.201, 0.443], ["O", "9b", 0.0721, 0.2232, 0.0514], ["O", "9b", 0.0871, 0.5154, 0.428], ["O", "9b", 0.1554, 0.6988, 0.9323], ["O", "9b", 0.1581, 0.715, 0.3274], ["O", "9b", 0.1918, 0.7446, 0.6138]], "relaxed_in": "r²SCAN+U (U = 2.5 eV on Fe)", "starting_structure": "a calculated one from the Materials Project"}, "values": {"magnetic_order": "ferrimagnetic", "kind_of_order_is_decided_in_this_method": true, "net_moment_μB_per_formula_unit": 2.67, "magnetisation_T": 0.21, "site_moments_μB": {"Fe1": 4.04, "Fe2": 4.05, "Fe3": -4.08, "O1": 0.15, "O3": -0.03, "O4": 0.15, "O5": 0.23, "O6": 0.11, "O7": 0.21, "O8": 0.16}, "list_of_orders": [{"order": "the ground state's order (spins opposed in none of the Fe1–Fe2 pairs at 4.67 Å, all of the Fe2–Fe3 pairs at 5.00 Å and none of the Fe1–Fe2 pairs at 5.52 Å)", "energy_meV_per_magnetic_atom": -4.4}, {"order": "spins opposed in none of the Fe1–Fe2 pairs at 4.67 Å, all of the Fe2–Fe3 pairs at 5.00 Å and all of the Fe1–Fe2 pairs at 5.52 Å", "energy_meV_per_magnetic_atom": -0.7}, {"order": "parallel spins", "energy_meV_per_magnetic_atom": 0}, {"order": "spins opposed in all of the Fe1–Fe2 pairs at 4.67 Å, all of the Fe2–Fe3 pairs at 5.00 Å and all of the Fe1–Fe2 pairs at 5.52 Å", "energy_meV_per_magnetic_atom": 9.4}]}, "ground_state": {"method": "r²SCAN+U", "program": "dft", "energy_above_hull_meV_per_atom": 104}, "notes_on_the_results": {"notes": ["By their coarse meshes of k-points, the list's energies can be several meV off.", "Spins are parallel out to 4.67 Å, and opposed in all of the Fe2–Fe3 pairs at 5.00 Å and in none of the Fe1–Fe2 pairs at 5.52 Å.", "This is the lowest state found from 17 collinear starts. The list's distances and energies, per Fe, are from rougher runs with fewer k-points, on the structure relaxed from parallel spins. With the full k-points, and relaxed only where that promised a gain, this state lies 4.4 meV per Fe below parallel spins. Relaxing this order promised next to no gain, so its structure is the one to which the parallel start relaxed. The list leaves out further states, from +1.0 up.", "The electrons with a U may settle in several states, and this is the lowest that a search found in this cell."]}}